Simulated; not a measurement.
{"formula": "BaRhSn2Ge", "space_group": "I4mm", "property": "orbital make-up of the electronic states", "method": {"name": "r²SCAN, with Löwdin's projections of the states", "program": "our DFT code", "known_error": "In our tests on 61 crystals, our DFT code and VASP agreed within 0.05 eV on a centre and 1 point on a share nine times in ten, but another choice of orbitals often changes a share by 10 to 60% of itself, and typically moves a centre by 0.1 eV, or by 0.3 for an early metal's d and 0.7 for a metal's p."}, "notes": ["Our DFT code projects the states on free atoms' orbitals, made orthogonal by Löwdin's method, and our own script averages over energy, so counts and shares are approximate.", "A shell's centre is the mean energy of the middle 80% of its filled states, over all its element's atoms, and its marks are the means around their 10% and 90% points. Its count includes its share of the bonds, so a formally empty shell has one too.", "Energies are from the Fermi level, and states are counted down to −12 eV, or −17 for Ba 5p, Sn 5s, Sn 5p, Ge 4s and Ge 4p. A shell may have gaps between its marks, so its centre is a mean and needn't be a level. Weight in a distant band can pull a mark far out, and the centre too.", "Densities of states are of both spins, and are converged to about 5%, except beside narrow peaks and in dips. Those at the Fermi level are averaged over about 0.1 eV, so beside a steep edge they take in its tail.", "The rest of the states lies in shells that aren't named, such as most elements' outer s, or in no orbital, as between the atoms. Most metals' empty p shells aren't projected on, so their neighbours' counts and shares take in part of that weight.", "The empty d shell of Ba is projected on for the shares, and not for the counts.", "The d shell of Ba is wide enough to take in part of the neighbours' states, so its weight at the Fermi level can be too high.", "These states are calculated without spin–orbit coupling, which would split Ba 5p and Sn 5p."], "structure": {"cell": {"a": 4.757, "c": 10.943}, "sites": [["Ba", "2a", 0, 0, 0], ["Rh", "2a", 0, 0, 0.3519], ["Sn", "4b", 0, 0.5, 0.2444], ["Ge", "2a", 0, 0, 0.5725]], "relaxed_in": "r²SCAN", "starting_structure": "a calculated one from the Open Quantum Materials Database"}, "values": {"filled_shells": {"Ba 5p": {"electrons_per_atom": 6.0, "centre_eV": -13.35, "lower_mark_eV": -13.5, "upper_mark_eV": -12.3}, "Rh 4d": {"electrons_per_atom": 8.5, "centre_eV": -2.42, "lower_mark_eV": -4.0, "upper_mark_eV": -1.0}, "Sn 5s": {"electrons_per_atom": 1.5, "centre_eV": -7.09, "lower_mark_eV": -9.7, "upper_mark_eV": -2.5}, "Sn 5p": {"electrons_per_atom": 2.7, "centre_eV": -2.79, "lower_mark_eV": -7.6, "upper_mark_eV": -0.5}, "Ge 4s": {"electrons_per_atom": 1.6, "centre_eV": -8.15, "lower_mark_eV": -9.9, "upper_mark_eV": -4.2}, "Ge 4p": {"electrons_per_atom": 2.9, "centre_eV": -2.55, "lower_mark_eV": -6.8, "upper_mark_eV": -0.6}}, "states_at_the_fermi_level_per_eV_per_atom": 0.44, "mean_states_per_eV_per_atom_in_ranges_from_the_fermi_level": {"−1.5 to 0 eV": 0.64, "−0.3 to 0 eV": 0.5, "0 to 0.3 eV": 0.37, "0 to 1.5 eV": 0.3}, "shares_at_the_fermi_level_percent": {"Sn 5p": 34, "Rh 4d": 20, "Ge 4p": 17, "Ba 5d": 15, "Sn 5s": 8, "Ge 4s": 1, "the rest": 5}, "states_at_the_fermi_level_per_eV_per_atom_of_its_element": {"Ba 5d": 0.32, "Rh 4d": 0.43, "Sn 5s": 0.086, "Sn 5p": 0.38, "Ge 4s": 0.031, "Ge 4p": 0.38}}, "ground_state": {"method": "r²SCAN", "program": "our DFT code", "energy_above_hull_meV_per_atom": 10, "magnetic_order": "none"}, "notes_on_the_results": {"notes": ["Within 1.5 eV of the Fermi level the density of states, per eV and atom and averaged over about 0.1 eV, is highest (0.94) at −1.40 eV. Within 1.5 eV of the Fermi level it is lowest (0.20) at +1.45 eV."]}, "run_times": {"this_property": ["Our DFT code, r²SCAN single point with density of states, 2 runs (5 atoms, 8×8×8 k-mesh, 15×15×15 k-mesh for the density of states): 53 s each on 4 vCPUs (AMD EPYC).", "Of these, the runs added for the analysis of the shells (methods run: r²SCAN) used 3.5 vCPU-minutes.", "Of these, the runs added for the analysis of the Fermi level (methods run: r²SCAN) used 3.5 vCPU-minutes.", "A calculation may also rest on runs that weren't added for it."]}}